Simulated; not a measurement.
{"formula": "Y2RuPd", "space_group": "P4/mmm", "property": "optical response and colour of a metal", "method": {"name": "r²SCAN", "program": "dft", "known_error": "In our tests on 21 metals, its reflectance near 633 nm missed the measured one by 4 percentage points in the median, but by 19 to 28 in copper, TiN and AuAl₂, and in an earlier test by 38 in VN."}, "notes": ["The spectrum is that of independent particles, without local fields or spin–orbit coupling. The free electrons' damping isn't calculated, but taken as 0.1 eV. The transitions between bands are smeared by 0.1 eV, and their lifetimes, which would smooth peaks and dips, are left out.", "A reflectance is a flat surface's at normal incidence, and the colour is that of its mirror reflection in daylight. They and ε are means over polarisations. The film is free-standing and has that mean ε, and the sunlight is AM1.5G. The sphere is far smaller than the wavelength, and a value for a range is a mean over photon energy.", "The lowest plasmon is taken as the first energy at which ε₁ rises through zero with an ε₂ under 2, or under 5 if that zero is sharp. The strongest peak of energy loss can lie far higher. Over 8 eV ε₁ often grazes zero, so the plasmon can be many eV wide, and another zero could have counted. Its energy hasn't been tested against measurement."], "caution": "The crystal's structure or ground state is in some doubt; see the notes after the results.", "structure": {"cell": {"a": 3.442, "c": 6.897}, "sites": [["Y", "2g", 0, 0, 0.2394], ["Ru", "1c", 0.5, 0.5, 0], ["Pd", "1d", 0.5, 0.5, 0.5]], "relaxed_in": "r²SCAN", "starting_structure": "a calculated one from the Open Quantum Materials Database"}, "values": {"unscreened_plasma_energy_of_free_electrons_eV": 3.75, "least_unscreened_plasma_energy_over_polarisations_eV": 2.73, "polarisation_of_plasmon_and_onset": "along c", "lowest_plasmon_eV": 11.49, "interband_onset_eV": null, "reflectance_percent": {"450 nm": 45, "550 nm": 52, "633 nm": 55, "650 nm": 55}, "permittivity_at_633_nm": {"ε1": -3.6, "ε2": 16}, "interband_ε2": {"0.5 eV": 65, "0.75 eV": 54, "1 eV": 48, "1.25 eV": 30, "1.5 eV": 19, "2 eV": 15, "3 eV": 9.6, "5 eV": 7.5}, "plasmonic_quality_−ε1/ε2_at_633_nm": 0.22, "colour_CIELAB": {"L*": 77, "a*": -1, "b*": 7, "C*": 7}, "sunlight_absorbed_by_an_opaque_piece_percent": 40, "daylight_through_a_10_nm_film_percent": 30, "width_of_hyperbolic_range_eV": 0.0, "absorption_of_a_small_sphere_in_water_um2_per_um3": {"400 to 700 nm": 21, "700 to 1350 nm": 5.4}, "mean_interband_ε2_from_800_to_2500_nm": 42}, "ground_state": {"method": "r²SCAN", "program": "dft", "energy_above_hull_meV_per_atom": 0, "magnetic_order": "none"}, "notes_on_the_results": {"notes": ["The free electrons' plasma energy is 3.75 eV (2.7 across c and 5.2 along c). The plasmon is given for light polarised along c, where the crystal conducts best. That polarisation's ε₁ first rises through zero at 2.78 eV, but with an ε₂ of 7.5 that is too damped to count as a plasmon. The lowest zero that is sharp, or has little loss, is the plasmon at 11.49 eV.", "Up to 8 eV, the mean ε₂ of the transitions between bands has local peaks of 12 at 4.2 eV and 9.2 at 6.1 eV. For light polarised along c, the ε₂ of the transitions between bands is already over 1 at 0.3 eV, the lowest energy that is looked at, so no onset is given. A clear window, in which it stays under 1 just above the plasmon, is looked for only where the plasmon lies under 5 eV.", "At 633 nm, depending on the polarisation, it reflects 57% across c and 49% along c, a contrast of 8 points.", "Between 0.5 and 5 eV, a small sphere of it in water absorbs with its most prominent peak at 3.52 eV, where its cross-section for each volume is 33 μm² per μm³ and ε is 0.29 + 8.4i for the polarisation that absorbs most. By 5 eV that cross-section has risen further, to 65. The sphere's plasmon needs ε₁ near −3.5 and a small ε₂.", "From 2.79 eV to 3.46 eV, ε₁ is negative for one polarisation and positive for another, and that is the widest of several such stretches. But to count as hyperbolic it has to be larger in size than ε₂ in both, and no such range is 0.05 eV wide. Within that stretch it comes nearest at 3.00 eV, where ε is −1.5 + 11i across c and 2.0 + 7.5i along c.", "The remaining notes are on the crystal's structure and ground state.", "Learned potentials relaxed some other structures of this formula and put them higher, and DFT didn't calculate them, so one may still be lower."]}, "run_times": {"this_property": ["r²SCAN single point with independent-particle optics (4 atoms, 810 k-points, 45 empty bands, k·p interpolation between the k-points): 9.1 min on 4 vCPUs (AMD EPYC)."]}}